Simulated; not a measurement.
{"material": "amorphous In₀.₈Ga₀.₂O₁.₅ on InP", "family": "amorphous insulators on silicon, germanium and other cubic channels", "design": {"channel": "InP", "host": "In", "guest": "Ga", "share": 0.2, "nitrogen": 0}, "what": "one cell of amorphous In₀.₈Ga₀.₂O₁.₅", "formula": "Ga9In37O69", "method": "Quenched from the melt with the learned potential PET-MAD, which also gave the vibrations, and relaxed with its cell in r²SCAN (our DFT code). The gap with vibrations is from one snapshot, so its difference from the gap at rest is noisy. A gap is at Γ. It passes over one filled level for every 20 anions, and up to as many empty ones that are spread over fewer than ten atoms. The optical permittivity is from r²SCAN in VASP.", "check_against_measurements": {"summary": "This method failed its check, against internal photoemission from one group on 12 channels and photoemission from seven groups on silicon. Between channels, a change in the insulator's conduction edge over the channel's valence edge was 0.68 eV off (root mean square), where 0.5 was allowed and predicting no change gives 0.70. A change of insulator was 0.69 eV off for electrons, against 0.64, and 0.87 for holes, against 0.92. Without silica, both were about twice as far off as predicting no change. Against internal photoemission, the conduction edges of insulators other than silica lay 0.5 eV too low on silicon, on average, and 0.5 eV too high on germanium. Barriers for holes were 0.7 eV too high on average, and Al₂O₃'s and HfO₂'s on silicon 0.9 to 2.3 eV too high. Nine of the alloy channels weren't compared, SiGe among them. The channel's gap, which the barrier for electrons subtracts, is unchecked, as are the density, the permittivity and the bonds.", "properties": {}}, "caveats": ["By our own rule, a cell is partly crystallised if its cations' strongest Bragg peak is over half a perfect crystal's. Glassy ones have 0.15 to 0.4 of it, and some lie between.", "The hybrid's gaps of these glasses can miss those of real films by about 2 eV either way. Silica's is 9.9 eV against a measured 8.9 (Afanas'ev and Stesmans, 2000)."], "quench_ps": 14.4, "partly_crystallised": false, "density_g_cm3": 6.419, "optical_permittivity_zz": 4.366, "gap_ev": {"r2scan": 1.403, "hse06": 2.408, "dielectric_dependent_pbe0": 2.936, "dielectric_dependent_pbe0_with_vibrations": 2.792}, "cations": {"Ga": {"anions_around": 4.333, "median_bond_angstrom": 1.884}, "In": {"anions_around": 5.378, "median_bond_angstrom": 2.156}}, "largest_force_left_ev_angstrom": 0.033, "structure_from_learned_potential": {"lattice_angstrom": [[11.562, 0.0, 0.0], [0.0, 11.562, 0.0], [0.0, 0.0, 11.562]], "sites_fractional": [["O", 0.6455, 0.0454, 0.3486], ["O", 0.2403, 0.4365, 0.9158], ["O", 0.3059, 0.7636, 0.2812], ["O", 0.9018, 0.9661, 0.9547], ["In", 0.4146, 0.3781, 0.9564], ["O", 0.1059, 0.8356, 0.8885], ["O", 0.0944, 0.2088, 0.3075], ["In", 0.8871, 0.7141, 0.3543], ["In", 0.524, 0.7589, 0.9205], ["In", 0.1348, 0.7191, 0.2416], ["O", 0.1593, 0.6381, 0.0733], ["Ga", 0.7879, 0.6657, 0.9716], ["In", 0.5261, 0.776, 0.4708], ["O", 0.9676, 0.9896, 0.6551], ["In", 0.7578, 0.7387, 0.6443], ["O", 0.7936, 0.625, 0.8126], ["In", 0.366, 0.1416, 0.1497], ["In", 0.9002, 0.8964, 0.1275], ["In", 0.1824, 0.2533, 0.8718], ["In", 0.2713, 0.8479, 0.4625], ["O", 0.602, 0.6546, 0.5867], ["O", 0.8652, 0.3055, 0.1749], ["O", 0.4486, 0.2073, 0.0126], ["O", 0.4253, 0.9364, 0.473], ["In", 0.4436, 0.6314, 0.6862], ["In", 0.231, 0.5689, 0.5], ["O", 0.5366, 0.5965, 0.838], ["O", 0.7568, 0.1145, 0.5873], ["O", 0.928, 0.4098, 0.702], ["O", 0.956, 0.7485, 0.696], ["O", 0.4803, 0.9893, 0.1407], ["Ga", 0.0553, 0.3801, 0.597], ["O", 0.9413, 0.3736, 0.4387], ["In", 0.7251, 0.9698, 0.9477], ["In", 0.7482, 0.1716, 0.2587], ["O", 0.7856, 0.5512, 0.343], ["In", 0.4365, 0.1033, 0.8665], ["In", 0.1112, 0.0093, 0.2768], ["O", 0.6848, 0.789, 0.9973], ["O", 0.0022, 0.846, 0.2692], ["O", 0.3745, 0.2607, 0.291], ["O", 0.7535, 0.8834, 0.7673], ["O", 0.6522, 0.8793, 0.5525], ["O", 0.6906, 0.3089, 0.4245], ["In", 0.0341, 0.8318, 0.5538], ["In", 0.2732, 0.8324, 0.7963], ["O", 0.0121, 0.205, 0.5799], ["O", 0.5617, 0.9718, 0.8917], ["O", 0.2602, 0.5325, 0.3232], ["O", 0.4321, 0.7225, 0.0705], ["In", 0.3846, 0.1076, 0.4293], ["In", 0.5343, 0.3475, 0.3349], ["In", 0.623, 0.9171, 0.2215], ["In", 0.1427, 0.0021, 0.9819], ["O", 0.026, 0.3012, 0.9472], ["In", 0.3917, 0.6064, 0.2166], ["O", 0.3489, 0.4584, 0.1125], ["O", 0.6244, 0.2807, 0.1876], ["O", 0.2052, 0.1709, 0.0491], ["O", 0.1606, 0.3533, 0.72], ["Ga", 0.1971, 0.4837, 0.0641], ["In", 0.9295, 0.4482, 0.2672], ["O", 0.4599, 0.8155, 0.7536], ["Ga", 0.9495, 0.5804, 0.714], ["O", 0.7493, 0.0168, 0.129], ["O", 0.1225, 0.9701, 0.4539], ["O", 0.5493, 0.7626, 0.2931], ["O", 0.1852, 0.3768, 0.4895], ["O", 0.8083, 0.4141, 0.919], ["O", 0.8834, 0.1034, 0.3648], ["O", 0.3668, 0.6995, 0.5245], ["O", 0.8485, 0.1845, 0.8065], ["O", 0.8638, 0.8304, 0.4864], ["In", 0.3231, 0.3103, 0.6247], ["In", 0.5871, 0.9479, 0.7055], ["In", 0.2178, 0.355, 0.3122], ["In", 0.7097, 0.3766, 0.0622], ["O", 0.5275, 0.1144, 0.7013], ["O", 0.0127, 0.0534, 0.1303], ["Ga", 0.9807, 0.2159, 0.4206], ["In", 0.142, 0.0603, 0.6341], ["O", 0.0956, 0.5468, 0.6263], ["Ga", 0.1929, 0.5194, 0.7697], ["O", 0.1296, 0.0882, 0.8158], ["Ga", 0.0661, 0.692, 0.9543], ["O", 0.8519, 0.5958, 0.576], ["O", 0.1328, 0.7237, 0.4451], ["O", 0.277, 0.1474, 0.5668], ["Ga", 0.9104, 0.3253, 0.8416], ["In", 0.7729, 0.9869, 0.4634], ["O", 0.0514, 0.5748, 0.8479], ["In", 0.6741, 0.4802, 0.8078], ["O", 0.3195, 0.9626, 0.919], ["O", 0.4675, 0.264, 0.4986], ["In", 0.7731, 0.4518, 0.5079], ["O", 0.003, 0.6046, 0.2777], ["O", 0.6684, 0.3965, 0.6504], ["O", 0.2932, 0.0387, 0.2829], ["O", 0.7715, 0.7933, 0.2331], ["In", 0.0328, 0.233, 0.1143], ["O", 0.283, 0.654, 0.7895], ["O", 0.9251, 0.7312, 0.0205], ["O", 0.177, 0.8923, 0.1263], ["In", 0.6651, 0.634, 0.2319], ["In", 0.6202, 0.2329, 0.595], ["Ga", 0.8905, 0.132, 0.6694], ["O", 0.5331, 0.5202, 0.2864], ["O", 0.3578, 0.2598, 0.8054], ["O", 0.3389, 0.4884, 0.6399], ["In", 0.9423, 0.888, 0.8047], ["O", 0.5855, 0.3813, 0.9306], ["O", 0.1983, 0.8821, 0.642], ["O", 0.104, 0.3994, 0.1687], ["O", 0.7301, 0.5609, 0.0827], ["In", 0.3518, 0.8698, 0.1377]]}, "structure_after_r2scan": {"lattice_angstrom": [[11.9, -0.072, 0.23], [-0.072, 11.346, 0.034], [0.23, 0.034, 11.461]], "sites_fractional": [["O", 0.6481, 0.0468, 0.3578], ["O", 0.2408, 0.4412, 0.9166], ["O", 0.3061, 0.7683, 0.2798], ["O", 0.8927, 0.9679, 0.9576], ["In", 0.4249, 0.4008, 0.942], ["O", 0.1039, 0.835, 0.8897], ["O", 0.0913, 0.2059, 0.3056], ["In", 0.8865, 0.7167, 0.3533], ["In", 0.5248, 0.7363, 0.9212], ["In", 0.1378, 0.722, 0.244], ["O", 0.1524, 0.6416, 0.0716], ["Ga", 0.7783, 0.6677, 0.9725], ["In", 0.5251, 0.7802, 0.4749], ["O", 0.9726, 0.9883, 0.6645], ["In", 0.7551, 0.7339, 0.6459], ["O", 0.7677, 0.6288, 0.8148], ["In", 0.362, 0.1501, 0.1488], ["In", 0.8948, 0.9036, 0.1321], ["In", 0.1936, 0.257, 0.8778], ["In", 0.2729, 0.8509, 0.46], ["O", 0.6003, 0.6506, 0.5878], ["O", 0.8663, 0.306, 0.1721], ["O", 0.4334, 0.2219, 0.0066], ["O", 0.4256, 0.9391, 0.4652], ["In", 0.4419, 0.6228, 0.6822], ["In", 0.2354, 0.5698, 0.4981], ["O", 0.5132, 0.5646, 0.8429], ["O", 0.7613, 0.1103, 0.5917], ["O", 0.9367, 0.4058, 0.7046], ["O", 0.9558, 0.7438, 0.6997], ["O", 0.4796, 0.9994, 0.1462], ["Ga", 0.0642, 0.3731, 0.6037], ["O", 0.9353, 0.3709, 0.4306], ["In", 0.7219, 0.9752, 0.9503], ["In", 0.749, 0.1787, 0.2674], ["O", 0.7861, 0.5524, 0.342], ["In", 0.44, 0.1121, 0.8635], ["In", 0.1108, 0.0094, 0.2757], ["O", 0.6733, 0.7893, 0.9994], ["O", 0.0003, 0.848, 0.2682], ["O", 0.3718, 0.2678, 0.2923], ["O", 0.7551, 0.8829, 0.7681], ["O", 0.6519, 0.8766, 0.5549], ["O", 0.6914, 0.3051, 0.4179], ["In", 0.0349, 0.8308, 0.5553], ["In", 0.2761, 0.8312, 0.7958], ["O", 0.0112, 0.2044, 0.5805], ["O", 0.5673, 0.9904, 0.8925], ["O", 0.2572, 0.5347, 0.3178], ["O", 0.4261, 0.7233, 0.0699], ["In", 0.3824, 0.1096, 0.4243], ["In", 0.5339, 0.3475, 0.3346], ["In", 0.6172, 0.9259, 0.2245], ["In", 0.147, 0.9999, 0.9822], ["O", 0.0302, 0.2982, 0.9447], ["In", 0.3957, 0.6109, 0.2211], ["O", 0.3539, 0.4705, 0.1044], ["O", 0.6243, 0.2765, 0.1887], ["O", 0.2034, 0.1719, 0.052], ["O", 0.1688, 0.3554, 0.7221], ["Ga", 0.2049, 0.49, 0.0671], ["In", 0.9321, 0.4494, 0.2614], ["O", 0.4663, 0.806, 0.7625], ["Ga", 0.9559, 0.5769, 0.7057], ["O", 0.7463, 0.0232, 0.1316], ["O", 0.122, 0.971, 0.4559], ["O", 0.5482, 0.7652, 0.2937], ["O", 0.1807, 0.3756, 0.4876], ["O", 0.8128, 0.4165, 0.9197], ["O", 0.8827, 0.1017, 0.3636], ["O", 0.3673, 0.7054, 0.5253], ["O", 0.8492, 0.1809, 0.8132], ["O", 0.8662, 0.8281, 0.4939], ["In", 0.329, 0.3099, 0.6214], ["In", 0.5937, 0.9462, 0.7132], ["In", 0.2138, 0.3533, 0.3105], ["In", 0.7098, 0.3734, 0.0617], ["O", 0.5221, 0.1083, 0.6906], ["O", 0.0151, 0.0497, 0.1266], ["Ga", 0.978, 0.2138, 0.421], ["In", 0.1416, 0.0607, 0.6365], ["O", 0.1007, 0.5471, 0.628], ["Ga", 0.181, 0.5205, 0.7786], ["O", 0.1426, 0.0908, 0.8177], ["Ga", 0.0567, 0.6905, 0.9588], ["O", 0.8519, 0.5904, 0.58], ["O", 0.1361, 0.7237, 0.4455], ["O", 0.275, 0.1491, 0.564], ["Ga", 0.915, 0.3221, 0.848], ["In", 0.7742, 0.9821, 0.4627], ["O", 0.0428, 0.5728, 0.8505], ["In", 0.6766, 0.4682, 0.8059], ["O", 0.3231, 0.9615, 0.9197], ["O", 0.4728, 0.2589, 0.4935], ["In", 0.7773, 0.4467, 0.5033], ["O", 0.0035, 0.6073, 0.2781], ["O", 0.6765, 0.3851, 0.6476], ["O", 0.2883, 0.042, 0.2822], ["O", 0.7704, 0.7997, 0.2416], ["In", 0.0325, 0.2328, 0.1138], ["O", 0.2805, 0.6486, 0.779], ["O", 0.9143, 0.7317, 0.0151], ["O", 0.1814, 0.8921, 0.1289], ["In", 0.6661, 0.6369, 0.2394], ["In", 0.6213, 0.2235, 0.5844], ["Ga", 0.889, 0.1278, 0.673], ["O", 0.5312, 0.5224, 0.289], ["O", 0.3666, 0.2713, 0.7989], ["O", 0.3567, 0.4851, 0.6055], ["In", 0.9387, 0.881, 0.813], ["O", 0.5937, 0.3638, 0.93], ["O", 0.2008, 0.8813, 0.6432], ["O", 0.1073, 0.4002, 0.1675], ["O", 0.7183, 0.5609, 0.0839], ["In", 0.3531, 0.8779, 0.1326]]}, "run_times": ["r²SCAN and HSE06 on the channel's crystal in our DFT code (8 atoms): 28 s on 16 vCPUs (AMD EPYC).", "melt, quench and vibrations of the glass with PET-MAD, 6 runs (115 atoms): 1,125 to 2,936 s each on 4 vCPUs (AMD EPYC, Intel Xeon).", "r²SCAN relaxation of the glass in our DFT code, 6 runs (115 atoms): 161 to 411 s each on 16 vCPUs (AMD EPYC, Intel Xeon).", "levels of the glass in our DFT code, once with HSE06 and twice with dielectric-dependent PBE0, 6 runs (115 atoms): 314 to 656 s each on 16 vCPUs (AMD EPYC, Intel Xeon).", "melt and quench of the insulator on the channel with PET-MAD, 10 runs (265 atoms): 1,167 to 1,641 s each on 16 vCPUs (AMD EPYC).", "r²SCAN relaxation of the stack in our DFT code, 10 runs (265 atoms): 251 to 533 s each on 16 vCPUs (AMD EPYC, Intel Xeon)."]}